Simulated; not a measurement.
{"formula": "Ba4AlSn3", "space_group": "Pmm2", "property": "magnetic moments under pressure", "method": {"name": "r²SCAN, from cells of slightly less and more volume with the shape and atoms relaxed, at 0 K", "program": "dft", "known_error": "In our tests of r²SCAN on three strongly magnetic metals, the net moment's fall with pressure was within 12% of the measured one in two of them, but three times too small in YFe₂, and in 29 crystals whose d ln m/d ln V was 1 or more, another meta-GGA found no magnetic order in half, and typically differed by a factor of two in the rest."}, "notes": ["The values leave out spin–orbit coupling."], "caution": "The crystal's structure or ground state is in some doubt; see the notes after the results.", "structure": {"cell": {"a": 4.671, "b": 5.317, "c": 12.749}, "sites": [["Ba", "1a", 0, 0, 0], ["Ba", "1b", 0, 0.5, 0.4981], ["Ba", "1c", 0.5, 0, 0.2725], ["Ba", "1d", 0.5, 0.5, 0.7721], ["Al", "1a", 0, 0, 0.6997], ["Sn", "1b", 0, 0.5, 0.2077], ["Sn", "1c", 0.5, 0, 0.569], ["Sn", "1d", 0.5, 0.5, 0.065]], "relaxed_in": "r²SCAN", "starting_structure": "a calculated one from the Alexandria database"}, "values": {"log_moment_slope_with_log_volume": -1.68, "hydrostatic_bulk_modulus_GPa": 28.8}, "ground_state": {"method": "r²SCAN", "program": "dft", "energy_above_hull_meV_per_atom": 42, "magnetic_order": "ferromagnetic", "kind_of_order_is_decided_in_this_method": false}, "notes_on_the_results": {"notes": ["With 2% less and more volume (steps of 0.02 in ln V), and the shape and atoms relaxed, in the same magnetic order, the pressure changes by +0.60 and −0.55 GPa, which is a bulk modulus of 28.8 GPa. Each 1% of volume changes a by 0.31%, b by 0.29% and c by 0.40%.", "The integral of the spin density's size, which is 0.08 μB per atom, changes by +3.05% when squeezed and by −3.69% when stretched, so d ln m/d ln V is −1.68. The net moment changes by +0.020 and −0.023 μB per formula unit.", "The remaining notes are on the crystal's structure and ground state.", "The magnetic order is undecided, since no order with opposed spins was tried. DFT often gives a metal weak moments that the real one lacks, so this one's may not be real."]}, "run_times": {"this_property": ["r²SCAN relaxation in a fixed cell, 8 runs (8 atoms, 288 k-points, spin-polarised): from 22 s (1 step) to 78 s (3 steps) on 16 vCPUs, summing to 6.4 min."]}}